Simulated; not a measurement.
{"formula": "Sc2SeS2", "space_group": "Immm", "property": "effective masses", "method": {"name": "r²SCAN without spin–orbit coupling or phonons, as the bare bands' conductivity masses, averaged over each edge's carriers at 300 K", "program": "The DFT code and BoltzTraP2 26.3.1", "known_error": "In our tests against HSE06 with spin–orbit coupling, r²SCAN's mean masses were 8% off for the electrons of 12 semiconductors and 13% off for the holes of nine, which were mostly too light."}, "notes": ["A carrier's mass is the harmonic mean over directions.", "The distance to the next band is the least at one k-point, among the states within 0.1 eV of the edge.", "Coordinates of k are in the reciprocal axes of the conventional cell.", "The remaining notes are on the crystal's structure and ground state.", "The gap in r²SCAN is typically 20 to 30% too narrow, by our tests."], "values": {"electron_mass_mₑ": 0.54, "electron_masses_by_direction_mₑ": {"along a": 0.27, "along c": 0.76, "along b": 1.6}, "electron_density_of_states_mass_mₑ": 0.68, "effective_density_of_conduction_states_at_300_K_per_cm3": 1.4e+19, "conduction_bottom_at": "zone-boundary point k = (0, 0, 1)", "distance_to_the_next_conduction_band_eV": 0.6, "hole_mass_mₑ": 0.47, "hole_masses_by_direction_mₑ": {"along a": 0.29, "along c": 0.53, "along b": 0.9}, "hole_density_of_states_mass_mₑ": 0.59, "effective_density_of_valence_states_at_300_K_per_cm3": 1.1e+19, "valence_top_at": "Γ", "distance_to_the_next_valence_band_eV": 0.07}, "structure": {"cell": {"a": 3.763, "b": 5.112, "c": 11.86}, "sites": [["Sc", "4i", 0, 0, 0.1632], ["Se", "2b", 0, 0.5, 0.5], ["S", "4j", 0.5, 0, 0.3099]], "relaxed_in": "r²SCAN", "starting_structure": "a calculated one, made by putting other elements into a structure from the Materials Project or the Crystallography Open Database and relaxing it with the learned potential PET-OMat"}, "ground_state": {"method": "r²SCAN", "program": "dft", "energy_above_hull_meV_per_atom": 13, "magnetic_order": "none"}, "run_times": {"this_property": ["r²SCAN single point with band energies, 6 runs (5 atoms, 72 k-points): from 2 s (bands at 31 k-points) to 7 s (bands at 320 k-points) on 4 vCPUs (AMD EPYC), summing to 31 s.", "BoltzTraP2, band interpolation and Boltzmann transport (5 atoms, 5 bands, 628 irreducible k-points): 38 s on 4 vCPUs (AMD EPYC).", "Together these used 4.6 vCPU-minutes."]}}